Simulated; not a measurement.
{"material": "Cd(0001) on CoSi(110) (FeSi structure)", "family": "metal films on silicides and a germanide", "design": {"metal": "Cd(0001)", "substrate": "CoSi(110)"}, "interface": "Cd(0001) on CoSi(110) (FeSi structure)", "metal_structure": "hcp", "model": "A clean film on a clean face, at 0 K. It is strained to a common cell with at least six of its atoms to a layer, and never to a smaller one or a multiple of that, even where the two lattices match, so it usually meets the face at many different sites. The work of adhesion is the work to part them, or twice the metal's surface energy if that is less. The contact angle follows from it by the Young–Dupré equation.", "method": "r²SCAN+rVV10 with PAW at 450 eV, in the DFT code. The learned potential PET-MAD searched for the face's reconstruction and the film's placing, and DFT relaxed the lowest that it found, with the ceramic's lower half held and the film's outer layers rigid. There is no dipole correction. Each material's crystal and surface energy, and an insulator's band edges, were calculated once beforehand, and aren't among this design's timed runs.", "check_against_measurements": {"summary": "No measurement of wetting was found for these crystals, so the values are unchecked. On insulating oxides and halides, the same method's changes were 0.73 J/m² off, against 0.84 for predicting none.", "properties": {}}, "caution": "Some of these results are doubtful; see the notes after them.", "work_of_adhesion_J_per_m2": 0.92, "work_to_part_J_per_m2": 1.41, "work_to_part_before_sides_relax_J_per_m2": 2.2, "work_to_part_by_PET_MAD_J_per_m2": 1.2, "given_back_as_sides_relax_J_per_m2": {"film": 0.76, "ceramic": 0.04}, "contact_angle_degrees": 0, "metal_surface_energy_J_per_m2": 0.46, "ceramic_surface_energy_mean_of_both_faces_J_per_m2": 2.45, "first_layer_above_highest_ceramic_atom_angstrom": 2.05, "first_layer_to_nearest_ceramic_atom": {"Cd–Si": {"least_angstrom": 2.79, "mean_angstrom": 3.04, "film_atoms": 11, "film_atoms_near_the_least": 8, "near_means_within_angstrom": 0.35}, "Cd–Co": {"least_angstrom": 2.6, "mean_angstrom": 3.31, "film_atoms": 11, "film_atoms_near_the_least": 6, "near_means_within_angstrom": 0.35}}, "in_the_top_angstrom_of_a_cell_of_the_bare_face": "2 Si and 1 Co", "area_angstrom2": 81.2, "film_principal_strains": [0.0157, -0.0475], "angle_as_laid_between_film_shortest_in_plane_bond_and_face_shortest_repeat_degrees": 11.4, "k_mesh": [4, 3, 1], "crystals": ["CoSi is indexed in P213, with a = 4.376 Å, as DFT relaxed it. It started from the Crystallography Open Database's entry 1010036, which PET-MAD relaxed first."], "structure_relaxed_by_PET_MAD": {"cell_angstrom": [[-6.188, 4.376, 0.0], [-6.188, -8.751, 0.0], [0.0, 0.0, 30.758]], "elements": ["Si", "Si", "Si", "Co", "Co", "Co", "Si", "Si", "Si", "Co", "Co", "Co", "Co", "Co", "Co", "Co", "Co", "Co", "Si", "Si", "Si", "Si", "Si", "Si", "Si", "Si", "Si", "Co", "Co", "Co", "Si", "Si", "Si", "Co", "Co", "Co", "Co", "Co", "Co", "Co", "Co", "Co", "Si", "Si", "Si", "Si", "Si", "Si", "Si", "Si", "Si", "Co", "Co", "Co", "Si", "Si", "Si", "Co", "Co", "Co", "Co", "Co", "Co", "Co", "Co", "Co", "Si", "Si", "Si", "Si", "Si", "Si", "Cd", "Cd", "Cd", "Cd", "Cd", "Cd", "Cd", "Cd", "Cd", "Cd", "Cd", "Cd", "Cd", "Cd", "Cd", "Cd", "Cd", "Cd", "Cd", "Cd", "Cd", "Cd", "Cd", "Cd", "Cd", "Cd", "Cd", "Cd", "Cd", "Cd", "Cd", "Cd", "Cd", "Cd", "Cd", "Cd", "Cd", "Cd", "Cd", "Cd", "Cd", "Cd", "Cd", "Cd"], "positions_angstrom": [[-9.147, -1.719, 5.5], [-9.147, -6.095, 5.5], [-2.959, -1.719, 5.5], [-8.607, -3.887, 6.094], [-2.418, 0.489, 6.094], [-8.607, 0.489, 6.094], [-6.723, -2.634, 6.042], [-6.723, -7.01, 6.042], [-6.723, 1.741, 6.042], [-6.255, -0.49, 6.728], [-6.255, -4.866, 6.728], [-6.255, 3.885, 6.728], [-10.795, -2.628, 6.892], [-4.607, 1.748, 6.892], [-4.607, -2.628, 6.892], [-8.393, -1.712, 7.656], [-8.393, -6.088, 7.656], [-2.205, -1.712, 7.656], [-4.101, -4.767, 7.426], [-10.289, -4.767, 7.426], [-4.101, -0.392, 7.426], [-7.729, -3.953, 8.167], [-1.541, 0.422, 8.167], [-7.729, 0.422, 8.167], [-6.16, -1.776, 8.536], [-6.16, -6.151, 8.536], [-6.16, 2.6, 8.536], [-11.71, -3.904, 9.136], [-5.522, 0.472, 9.136], [-5.522, -3.904, 9.136], [-9.87, -2.592, 9.112], [-3.682, 1.784, 9.112], [-3.682, -2.592, 9.112], [-9.282, -0.456, 9.768], [-9.282, -4.831, 9.768], [-3.094, -0.456, 9.768], [-7.723, -2.644, 10.027], [-7.724, -7.021, 10.029], [-7.725, 1.732, 10.032], [-5.3, -6.092, 10.671], [-5.3, 2.662, 10.669], [-5.295, -1.717, 10.672], [-7.148, -0.405, 10.674], [-7.149, -4.781, 10.672], [-0.962, -0.405, 10.678], [-10.845, -3.957, 11.261], [-4.656, 0.417, 11.259], [-4.653, -3.956, 11.259], [-9.29, -1.774, 11.619], [-9.28, -6.147, 11.622], [-3.092, -1.767, 11.637], [-8.617, -3.9, 12.172], [-2.432, 0.471, 12.183], [-8.616, 0.476, 12.177], [-6.726, -2.586, 12.293], [-6.724, -6.968, 12.302], [-6.729, 1.788, 12.302], [-6.201, -0.442, 12.893], [-6.196, -4.814, 12.89], [-6.205, 3.932, 12.897], [-10.786, -2.666, 13.113], [-4.587, 1.711, 13.096], [-4.598, -2.659, 13.112], [-8.386, -1.687, 13.702], [-8.37, -6.054, 13.704], [-2.2, -1.69, 13.745], [-4.081, -4.79, 13.725], [-10.264, -4.795, 13.733], [-4.077, -0.414, 13.737], [-7.781, -3.898, 14.283], [-1.605, 0.471, 14.307], [-7.81, 0.452, 14.303], [-12.425, -1.709, 15.404], [-9.653, -2.226, 15.91], [-12.572, 2.682, 15.442], [-15.61, -2.129, 16.046], [-11.321, -4.295, 17.179], [-14.064, 0.171, 17.125], [-17.236, -4.172, 17.115], [-14.272, -4.802, 16.997], [-18.48, -1.926, 15.308], [-16.14, -7.073, 15.789], [-13.986, -8.032, 17.404], [-13.492, -0.159, 19.927], [-11.332, -1.266, 18.124], [-14.574, 2.551, 19.035], [-15.981, -2.19, 19.106], [-13.269, -3.072, 19.628], [-10.364, -3.774, 19.913], [-18.497, -4.413, 19.859], [-15.59, -5.218, 19.693], [-12.701, -5.961, 19.512], [-11.74, 1.853, 18.179], [-15.942, -8.148, 19.846], [-11.981, 0.108, 22.472], [-9.168, -0.688, 22.472], [-12.543, 2.892, 22.472], [-14.231, -1.881, 22.472], [-11.418, -2.677, 22.472], [-14.794, 0.903, 22.472], [-16.481, -3.87, 22.472], [-13.668, -4.666, 22.472], [-17.044, -1.086, 22.472], [-15.919, -6.655, 22.472], [-13.106, -7.45, 22.472], [-13.668, -0.29, 25.258], [-10.856, -1.086, 25.258], [-14.231, 2.494, 25.258], [-15.919, -2.279, 25.258], [-13.106, -3.075, 25.258], [-10.293, -3.87, 25.258], [-18.169, -4.268, 25.258], [-15.356, -5.064, 25.258], [-12.543, -5.859, 25.258], [-11.418, 1.699, 25.258], [-14.794, -7.848, 25.258]]}, "structure_relaxed_by_DFT": {"cell_angstrom": [[-6.188, 4.376, 0.0], [-6.188, -8.751, 0.0], [0.0, 0.0, 30.758]], "elements": ["Si", "Si", "Si", "Co", "Co", "Co", "Si", "Si", "Si", "Co", "Co", "Co", "Co", "Co", "Co", "Co", "Co", "Co", "Si", "Si", "Si", "Si", "Si", "Si", "Si", "Si", "Si", "Co", "Co", "Co", "Si", "Si", "Si", "Co", "Co", "Co", "Co", "Co", "Co", "Co", "Co", "Co", "Si", "Si", "Si", "Si", "Si", "Si", "Si", "Si", "Si", "Co", "Co", "Co", "Si", "Si", "Si", "Co", "Co", "Co", "Co", "Co", "Co", "Co", "Co", "Co", "Si", "Si", "Si", "Si", "Si", "Si", "Cd", "Cd", "Cd", "Cd", "Cd", "Cd", "Cd", "Cd", "Cd", "Cd", "Cd", "Cd", "Cd", "Cd", "Cd", "Cd", "Cd", "Cd", "Cd", "Cd", "Cd", "Cd", "Cd", "Cd", "Cd", "Cd", "Cd", "Cd", "Cd", "Cd", "Cd", "Cd", "Cd", "Cd", "Cd", "Cd", "Cd", "Cd", "Cd", "Cd", "Cd", "Cd", "Cd", "Cd"], "positions_angstrom": [[-9.147, -1.719, 5.5], [-9.147, -6.095, 5.5], [-2.959, -1.719, 5.5], [-8.607, -3.887, 6.094], [-2.418, 0.489, 6.094], [-8.607, 0.489, 6.094], [-6.723, -2.634, 6.042], [-6.723, -7.01, 6.042], [-6.723, 1.741, 6.042], [-6.255, -0.49, 6.728], [-6.255, -4.866, 6.728], [-6.255, 3.885, 6.728], [-10.795, -2.628, 6.892], [-4.607, 1.748, 6.892], [-4.607, -2.628, 6.892], [-8.393, -1.712, 7.656], [-8.393, -6.088, 7.656], [-2.205, -1.712, 7.656], [-4.101, -4.767, 7.426], [-10.289, -4.767, 7.426], [-4.101, -0.392, 7.426], [-7.729, -3.953, 8.167], [-1.541, 0.422, 8.167], [-7.729, 0.422, 8.167], [-6.16, -1.776, 8.536], [-6.16, -6.151, 8.536], [-6.16, 2.6, 8.536], [-11.71, -3.904, 9.136], [-5.522, 0.472, 9.136], [-5.522, -3.904, 9.136], [-9.87, -2.592, 9.112], [-3.682, 1.784, 9.112], [-3.682, -2.592, 9.112], [-9.282, -0.456, 9.768], [-9.282, -4.831, 9.768], [-3.094, -0.456, 9.768], [-7.726, -2.635, 10.038], [-7.726, -7.014, 10.038], [-7.727, 1.738, 10.042], [-5.296, -6.091, 10.672], [-5.297, 2.66, 10.675], [-5.294, -1.715, 10.676], [-7.151, -0.402, 10.674], [-7.15, -4.776, 10.672], [-0.963, -0.402, 10.675], [-10.846, -3.948, 11.258], [-4.657, 0.425, 11.257], [-4.654, -3.95, 11.255], [-9.295, -1.769, 11.624], [-9.287, -6.147, 11.618], [-3.097, -1.768, 11.634], [-8.632, -3.892, 12.158], [-2.446, 0.473, 12.166], [-8.63, 0.477, 12.162], [-6.73, -2.582, 12.293], [-6.729, -6.962, 12.293], [-6.73, 1.789, 12.302], [-6.202, -0.434, 12.898], [-6.2, -4.806, 12.886], [-6.206, 3.937, 12.894], [-10.788, -2.673, 13.131], [-4.583, 1.701, 13.124], [-4.598, -2.669, 13.123], [-8.388, -1.689, 13.717], [-8.378, -6.051, 13.692], [-2.205, -1.693, 13.746], [-4.091, -4.798, 13.723], [-10.27, -4.794, 13.715], [-4.086, -0.429, 13.72], [-7.787, -3.895, 14.27], [-1.615, 0.477, 14.287], [-7.838, 0.46, 14.288], [-12.463, -1.728, 15.378], [-9.718, -2.274, 15.893], [-12.572, 2.728, 15.436], [-15.732, -2.16, 15.968], [-11.355, -4.345, 17.237], [-14.121, 0.091, 17.081], [-17.245, -4.215, 17.194], [-14.285, -4.733, 17.007], [-18.531, -1.93, 15.295], [-16.144, -7.066, 15.788], [-13.962, -7.919, 17.455], [-13.526, -0.155, 19.9], [-11.406, -1.302, 18.123], [-14.599, 2.548, 18.896], [-15.91, -2.193, 19.059], [-13.217, -3.101, 19.72], [-10.316, -3.783, 19.908], [-18.522, -4.472, 19.843], [-15.597, -5.233, 19.7], [-12.669, -5.995, 19.605], [-11.782, 1.785, 18.166], [-15.97, -8.183, 19.815], [-11.992, 0.098, 22.432], [-9.18, -0.698, 22.432], [-12.555, 2.882, 22.432], [-14.242, -1.891, 22.432], [-11.43, -2.687, 22.432], [-14.805, 0.893, 22.432], [-16.493, -3.88, 22.432], [-13.68, -4.676, 22.432], [-17.055, -1.096, 22.432], [-15.93, -6.665, 22.432], [-13.117, -7.46, 22.432], [-13.68, -0.3, 25.217], [-10.867, -1.096, 25.217], [-14.242, 2.484, 25.217], [-15.93, -2.289, 25.217], [-13.117, -3.084, 25.217], [-10.304, -3.88, 25.217], [-18.18, -4.278, 25.217], [-15.368, -5.074, 25.217], [-12.555, -5.869, 25.217], [-11.43, 1.689, 25.217], [-14.805, -7.858, 25.217]]}, "work_of_adhesion_is_capped": "The calculated work to part is larger than the metal's own work of cohesion, so the work of adhesion is the latter. The work to part is the interface's, and a margin of under about 0.1 J/m² doesn't settle which would break first.", "notes_on_the_results": {"warnings": ["The first layer's atoms have moved sideways against one another by 0.9 Å in rms, so that layer has turned or rearranged under the rest of the film, and the results are for that structure. In PET-MAD this placing takes 1.20 J/m² to part, against a median of 1.16 for all 16.", "The first layer has been pulled out of shape. For 1 of its 11 Cd, the nearest atom of the film's other layers is 4.33 Å away, against 3.23 Å as it was laid. Parting the film just behind that layer wasn't calculated.", "In every placing that PET-MAD tried, some atom left its layer, so this interface is not abrupt."]}, "run_times": ["search of a film's placings with PET-MAD (116 atoms): 188 s on 16 vCPUs (AMD EPYC).", "r²SCAN+rVV10 relaxation of a slab, 6 runs (44 to 116 atoms): 87 to 1,348 s each on 16 vCPUs (AMD EPYC, Intel Xeon)."]}